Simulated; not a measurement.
{"formula": "Hf2Au", "space_group": "I4/mmm", "property": "relaxed structure and ground state", "method": {"name": "LDA", "program": "dft", "in_general": "The crystal is relaxed with density functional theory in a plane-wave PAW code, using LDA, the local density approximation, with spin. DFT starts from a learned potential's guess (PET-MAD or PET-OMat) where that lies near the starting structure, and from the starting structure too where the guess goes far. A few collinear magnetic orders are tried wherever a moment survives, and the relaxation keeps the starting symmetry unless such an order lowers it. All this is at 0 K, for perfectly ordered crystals, without zero-point energy, spin–orbit coupling, a Hubbard U or long-range dispersion forces.", "caveats": ["Its PAW files were made for PBE, and in tests two programs' LDA formation energies typically differed by 0.01 eV per atom, and by 0.02 in oxides."]}, "structure": {"cell": {"a": 3.182, "c": 11.417}, "sites": [["Hf", "4e", 0, 0, 0.3379], ["Au", "2a", 0, 0, 0]], "relaxed_in": "LDA", "starting_structure": "a measured one from the Crystallography Open Database", "before_relaxation": {"space_group": "I4/mmm", "cell": {"a": 3.231, "c": 11.606}, "sites": [["Hf", "4e", 0, 0, 0.34], ["Au", "2a", 0, 0, 0]]}}, "values": {"volume_Å3_per_atom": 19.27, "density_g_per_cm3": 15.91, "formation_energy_eV_per_atom": -0.457, "band_gap_eV": 0.0, "magnetic_order": "none"}, "measured": ["Measured at an unlisted temperature: a = 3.231 Å and c = 11.606 Å (Transactions of the Metallurgical Society of AIME 224, 195, 1962; COD 1510176). The relaxed volume is 4.6% smaller. In the measured cell, the relaxed fractional coordinates put every atom within 0.03 Å of its measured place."], "notes_on_the_results": {"notes": ["Relaxed Hf₂Au: space group I4/mmm, 3 atoms in the primitive cell, 19.27 Å³ per atom, 15.91 g/cm³", "Neighbours: Hf has 4 Au at 2.91 Å and 9 Hf (4 at 3.02, 4 at 3.18 and 1 at 3.70 Å). Au has 8 Hf at 2.91 Å and 4 Au at 3.18 Å [cuboctahedron].", "Formation energy: −0.457 eV per atom, from hcp Hf (space group P6_3/mmc) and fcc Au (space group Fm-3m).", "Magnetism: no moments. No lower state came from starting with parallel spins.", "Band gap (LDA): none, so it is a metal. The density of states at the Fermi level, averaged over about 0.1 eV, is 0.38 per eV per atom."]}, "run_times": {"this_calculation": ["LDA single point, 4 runs (3 atoms): from 4 s (512 k-points, light settings) to 6 s (512 k-points, spin-polarised, light settings) on 4 vCPUs (AMD EPYC), summing to 20 s.", "LDA relaxation, 2 runs (3 atoms): 8 s (800 k-points, 5 steps) and 14 s (3,888 k-points, 4 steps) on 4 vCPUs (AMD EPYC).", "LDA single point with band energies (3 atoms, 800 k-points, bands at 346 k-points): 9 s on 4 vCPUs (AMD EPYC).", "Together these used 3.4 vCPU-minutes."]}}